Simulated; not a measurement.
{"material": "YScO₃/Sr₀.₅Pb₀.₅Sn₀.₂₅Ti₀.₇₅O₃ on SrTiO₃(001)", "family": "junctions of perovskite oxides", "design": {"substrate": "SrTiO3", "face": "001", "first": "YScO3", "second": "Sr0.5Pb0.5Sn0.25Ti0.75O3"}, "junction": "YScO₃/Sr₀.₅Pb₀.₅Sn₀.₂₅Ti₀.₇₅O₃ on SrTiO₃(001)", "structure": "perovskite", "substrate": "SrTiO₃", "face": "(001)", "method": {"program": "dft", "version": "0.2.0 for most permittivities and relaxations of superlattices", "settings": "PAW at 520 eV. Each layer is relaxed in r²SCAN as a strained bulk crystal. Its band edges are those of a dielectric-dependent hybrid, which is PBE0 with its share of exact exchange set once to the inverse of the layer's electronic permittivity in r²SCAN. r²SCAN adds the shifts from a finer k-mesh and from spin–orbit coupling. The potentials at the atoms of an r²SCAN superlattice line up the two layers, whose middles are held while the interfaces relax, and the barriers are the mean of its two interfaces'."}, "check_against_measurements": {"summary": "The barrier for holes was compared with five measured junctions (Schafranek et al., 2011; Treske et al., 2015; Baniecki et al., 2017; Kim et al., 2019; Hoffmann et al., 2026), which are too few for a verdict. Two of the five are photoemission values that their authors think 0.3 and 0.4 eV too small, and two more junctions were left out since laboratories disagree. Its mean error was 0.58 eV in a value, more than the measured values' mean size of 0.34 eV, and 0.43 eV in a change between two junctions, which beats predicting no change (0.73 eV) only through one of the five. Two barriers calculated as 1.1 eV were measured as 0.16 and 0.30 eV, and one calculated as −0.54 eV as 0.15 eV. HSE06, which hadn't been chosen beforehand, did better on the same five, with 0.37 eV in a value and 0.16 eV in a change. The barrier for electrons did worse than predicting no change, with a mean error of 1.2 eV on six junctions, whose values were derived from valence offsets and gaps, or from tunnelling fits that their authors call underestimates (Kim et al., 2017 and 2019; Cho et al., 2021). Alloys and the gaps are unchecked.", "properties": {"barrier for holes": {"bar": "missed, with too few cases, an error in a change of 0.43 eV, against a bar of 0.35 and 0.73 for predicting no change, and an error in a value of 0.58 eV, against a bar of 0.17", "least_change_taken_as_resolved": "0.75 eV"}}, "failed": {"barrier for electrons": "an error in a change of 0.83 eV, against a bar of 0.13 and 0.27 for predicting no change"}}, "warnings": "An alloy is one small ordered cell, the interfaces are undoped, and the atoms don't vibrate. Whether a layer could be grown, or would relax its strain, separate or take another structure, is untested. Each bulk layer keeps a centre of inversion, so a ferroelectric is calculated unpolarised. The superlattice's free planes can polarise. In five junctions with a titanate, barring their moves in the plane changed the r²SCAN line-up by up to 0.05 eV. Relaxed in the DFT code's r²SCAN, eleven alloys' lattice constants lay from 0.1% below to 0.8% above the interpolated ones, so an alloy's strains can be out by that much. Two B cations in equal amounts are in rock-salt order, whose gap may be far from a random alloy's. The layers share an AO plane at one interface and a BO₂ plane at the other, and the barriers are the mean of the two. Those planes leave no charge even where the cations' valences differ, so any electron gas is left out.", "definitions": "The barrier for electrons is the second layer's conduction edge less the first's, and that for holes is the first's valence edge less the second's. Of the four methods, the last is the result, and the only one that the check against measurements speaks of. The substrate only sets the lattice in the plane. Strain is positive under tension, against a lattice that in an alloy is interpolated linearly between calculated ones.", "barriers_from_the_first_layer_into_the_second_eV": {"r²SCAN": {"electrons": -2.765, "holes": -0.415}, "HSE06": {"electrons": -2.937, "holes": -0.704}, "dielectric-dependent hybrid": {"electrons": -3.132, "holes": -0.97}, "that hybrid with spin–orbit coupling": {"electrons": -3.144, "holes": -0.971}}, "calculated_alignment": "straddling (type I)", "layers": [{"material": "YScO₃", "is_an_ordered_model_of_an_alloy": false, "strains_along_the_cell_vectors_in_the_plane_percent": [-0.9, -0.9], "principal_strains_in_the_plane_percent": [-0.9, -0.9], "strain_along_the_growth_percent": 1.2, "mean_bonds_A": {"Sc–O": 2.094}, "mean_B_O_B_angles_degrees": {"in the plane": 141.0, "across the plane": 137.8}, "electronic_permittivity_r2scan": 4.34, "share_of_exact_exchange": 0.23, "orbitals_of_the_edges_r2scan": {"valence": {"O 2p": 0.965, "Y 4p": 0.006, "Y 4d": 0.026}, "conduction": {"O 2p": 0.058, "Sc 3d": 0.841, "Y 4d": 0.101}}, "gap_eV": {"r²SCAN": 5.015, "HSE06": 6.294, "dielectric-dependent hybrid": 6.843, "that hybrid with spin–orbit coupling": 6.835}, "structure_before_relaxing_A": {"symbols": ["O", "O", "O", "O", "O", "O", "O", "O", "O", "O", "O", "O", "Sc", "Sc", "Sc", "Sc", "Y", "Y", "Y", "Y"], "cell": [[5.524, 0.0, 0.0], [0.0, 5.524, 0.0], [0.0, 0.0, 7.925734]], "positions": [[1.2429, 1.5191, -0.198139], [4.0049, 1.2429, 0.198139], [1.5191, 4.2811, -0.198139], [4.2811, 4.0049, 0.198139], [0.276206, 0.0, 1.981434], [2.485794, 2.762, 1.981434], [1.2429, 1.5191, 4.161006], [4.0049, 1.2429, 3.764728], [1.5191, 4.2811, 4.161006], [4.2811, 4.0049, 3.764728], [-0.276206, 0.0, 5.944301], [3.038206, 2.762, 5.944301], [0.0, 0.0, 0.0], [2.762, 2.762, 0.0], [0.0, 0.0, 3.962867], [2.762, 2.762, 3.962867], [2.762, 0.0, 1.981434], [0.0, 2.762, 1.981434], [2.762, 0.0, 5.944301], [0.0, 2.762, 5.944301]]}, "structure_after_relaxing_A": {"symbols": ["O", "O", "O", "O", "O", "O", "O", "O", "O", "O", "O", "O", "Sc", "Sc", "Sc", "Sc", "Y", "Y", "Y", "Y"], "cell": [[5.524, 0.0, 0.0], [0.0, 5.524, 0.0], [0.0, 0.0, 7.977825]], "positions": [[1.083969, 1.679674, 7.428888], [3.845969, 1.082326, 0.548937], [1.678031, 4.441674, 7.428888], [4.440031, 3.844326, 0.548937], [0.709903, 0.29932, 1.994456], [2.052097, 3.06132, 1.994456], [1.083969, 1.679674, 4.537849], [3.845969, 1.082326, 3.439976], [1.678031, 4.441674, 4.537849], [4.440031, 3.844326, 3.439976], [4.814097, -0.29932, 5.983369], [3.471903, 2.46268, 5.983369], [-0.0, 0.0, 0.0], [2.762, 2.762, 0.0], [0.0, -0.0, 3.988913], [2.762, 2.762, 3.988913], [2.865009, -0.308366, 1.994456], [-0.103009, 2.453634, 1.994456], [2.658991, 0.308366, 5.983369], [0.103009, 3.070366, 5.983369]]}}, {"material": "Sr₀.₅Pb₀.₅Sn₀.₂₅Ti₀.₇₅O₃", "is_an_ordered_model_of_an_alloy": true, "strains_along_the_cell_vectors_in_the_plane_percent": [-1.23, -1.23], "principal_strains_in_the_plane_percent": [-1.23, -1.23], "strain_along_the_growth_percent": 1.43, "mean_bonds_A": {"Sn–O": 2.041, "Ti–O": 1.963}, "mean_B_O_B_angles_degrees": {"in the plane": 166.4, "across the plane": 179.7}, "electronic_permittivity_r2scan": 5.93, "share_of_exact_exchange": 0.169, "orbitals_of_the_edges_r2scan": {"valence": {"O 2p": 0.725, "Pb 6s": 0.269}, "conduction": {"Ti 3d": 0.999}}, "gap_eV": {"r²SCAN": 1.834, "HSE06": 2.653, "dielectric-dependent hybrid": 2.742, "that hybrid with spin–orbit coupling": 2.719}, "structure_before_relaxing_A": {"symbols": ["O", "O", "O", "O", "O", "O", "O", "O", "O", "O", "O", "O", "Sn", "Ti", "Ti", "Ti", "Sr", "Pb", "Sr", "Pb"], "cell": [[5.524, 0.0, 0.0], [0.0, 5.524, 0.0], [0.0, 0.0, 7.969135]], "positions": [[1.2429, 1.5191, -0.199221], [4.0049, 1.2429, 0.199221], [1.5191, 4.2811, -0.199221], [4.2811, 4.0049, 0.199221], [0.276211, 0.0, 1.992284], [2.485789, 2.762, 1.992284], [1.2429, 1.5191, 4.183788], [4.0049, 1.2429, 3.785347], [1.5191, 4.2811, 4.183788], [4.2811, 4.0049, 3.785347], [-0.276211, 0.0, 5.976851], [3.038211, 2.762, 5.976851], [0.0, 0.0, 0.0], [2.762, 2.762, 0.0], [0.0, 0.0, 3.984567], [2.762, 2.762, 3.984567], [2.762, 0.0, 1.992284], [0.0, 2.762, 1.992284], [2.762, 0.0, 5.976851], [0.0, 2.762, 5.976851]]}, "structure_after_relaxing_A": {"symbols": ["O", "O", "O", "O", "O", "O", "O", "O", "O", "O", "O", "O", "Sn", "Ti", "Ti", "Ti", "Sr", "Pb", "Sr", "Pb"], "cell": [[5.524, 0.0, 0.0], [0.0, 5.524, 0.0], [-0.00017, -0.000725, 8.022975]], "positions": [[1.1781, 1.652246, 8.019956], [3.85123, 1.158081, 0.00262], [1.672601, 4.365194, 8.020355], [4.34573, 3.871029, 0.003019], [0.004249, -0.000276, 2.057498], [2.757179, 2.762046, 2.019124], [1.482747, 1.280006, 4.014024], [4.208995, 1.447963, 4.008646], [1.314835, 4.075312, 4.014329], [4.041084, 4.243269, 4.00895], [5.519581, -0.000449, 5.965477], [2.766652, 2.761229, 6.003851], [0.0, 0.0, 0.0], [2.762, 2.762, 0.0], [-8.5e-05, -0.000363, 4.011487], [2.761915, 2.761637, 4.011487], [2.761984, -0.000535, 2.067459], [0.001937, 2.761611, 2.054458], [2.761847, -0.000191, 5.955516], [-0.002106, 2.761663, 5.968517]]}}], "superlattice": {"thicknesses_A": {"Sr₀.₅Pb₀.₅Sn₀.₂₅Ti₀.₇₅O₃": 22.1, "YScO₃": 25.9}, "atoms_held": [1, 3, 6, 8, 11, 14, 17, 20, 23, 26, 29, 31, 34, 36, 39, 42, 45, 48, 51, 53, 56, 59, 63, 66, 70, 73, 76, 79, 82, 85, 89, 92, 95, 98, 102, 105, 108, 111, 115, 118], "structure_before_relaxing_A": {"symbols": ["O", "O", "O", "O", "O", "O", "O", "O", "O", "O", "O", "O", "O", "O", "O", "O", "O", "O", "O", "O", "O", "O", "O", "O", "O", "O", "O", "O", "O", "O", "O", "O", "O", "Sn", "Sn", "Sn", "Ti", "Ti", "Ti", "Ti", "Ti", "Ti", "Ti", "Ti", "Sr", "Sr", "Sr", "Pb", "Pb", "Pb", "Sr", "Sr", "Pb", "Pb", "Pb", "O", "O", "O", "O", "O", "O", "O", "O", "O", "O", "O", "O", "O", "O", "O", "O", "O", "O", "O", "O", "O", "O", "O", "O", "O", "O", "O", "O", "O", "O", "O", "O", "O", "O", "O", "O", "O", "O", "O", "Sc", "Sc", "Sc", "Sc", "Sc", "Sc", "Sc", "Sc", "Sc", "Sc", "Sc", "Sc", "Sc", "Y", "Y", "Y", "Y", "Y", "Y", "Y", "Y", "Y", "Y", "Y", "Y", "Y"], "cell": [[5.524, 0.0, 0.0], [0.0, 5.524, 0.0], [-0.000468, -0.001994, 47.991112]], "positions": [[1.177802, 1.650977, 47.988094], [1.1781, 1.652246, 8.019956], [1.17793, 1.651521, 16.042931], [3.85106, 1.157356, 8.025595], [3.85089, 1.156631, 16.04857], [1.672303, 4.363925, 47.988493], [1.672601, 4.365194, 8.020355], [1.672431, 4.364469, 16.04333], [4.34556, 3.870304, 8.025994], [4.34539, 3.869579, 16.048969], [0.004249, 5.523724, 2.057498], [0.004079, 5.522999, 10.080473], [0.003909, 5.522274, 18.103448], [2.757179, 2.762046, 2.019124], [2.757009, 2.761321, 10.042099], [2.756839, 2.760596, 18.065074], [1.482747, 1.280006, 4.014024], [1.482577, 1.279281, 12.036999], [1.482407, 1.278556, 20.059974], [4.208995, 1.447963, 4.008646], [4.208825, 1.447238, 12.031621], [4.208655, 1.446513, 20.054596], [1.314835, 4.075312, 4.014329], [1.314665, 4.074587, 12.037304], [1.314495, 4.073862, 20.060279], [4.041084, 4.243269, 4.00895], [4.040914, 4.242544, 12.031925], [4.040744, 4.241819, 20.0549], [5.519581, 5.523551, 5.965477], [5.519411, 5.522826, 13.988452], [2.766652, 2.761229, 6.003851], [2.766482, 2.760504, 14.026826], [2.766312, 2.759779, 22.049801], [-0.0, 0.0, 0.0], [5.52383, 5.523275, 8.022975], [5.52366, 5.52255, 16.04595], [2.76183, 2.761275, 8.022975], [2.76166, 2.76055, 16.04595], [5.523915, 5.523637, 4.011487], [5.523745, 5.522912, 12.034462], [5.523575, 5.522187, 20.057437], [2.761915, 2.761637, 4.011487], [2.761745, 2.760912, 12.034462], [2.761575, 2.760187, 20.057437], [2.761984, 5.523465, 2.067459], [2.761814, 5.52274, 10.090434], [2.761644, 5.522015, 18.113409], [0.001937, 2.761611, 2.054458], [0.001767, 2.760886, 10.077433], [0.001597, 2.760161, 18.100408], [2.761847, -0.000191, 5.955516], [2.761677, 5.523084, 13.978491], [5.521894, 2.761663, 5.968517], [5.521724, 2.760938, 13.991492], [5.521554, 2.760213, 22.014467], [1.083502, 1.67768, 23.5087], [1.083502, 1.67768, 31.486525], [1.083502, 1.67768, 39.46435], [3.845501, 1.080332, 24.606574], [3.845501, 1.080332, 32.584399], [3.845502, 1.080332, 40.562224], [3.845969, 1.082326, 0.548937], [1.677563, 4.43968, 23.5087], [1.677563, 4.43968, 31.486525], [1.677563, 4.43968, 39.46435], [4.439563, 3.842332, 24.606574], [4.439564, 3.842332, 32.584399], [4.439564, 3.842332, 40.562224], [4.440031, 3.844326, 0.548937], [0.709436, 0.297326, 26.052093], [0.709436, 0.297326, 34.029918], [0.709435, 0.297326, 42.007743], [2.051629, 3.059326, 26.052093], [2.051629, 3.059326, 34.029918], [2.051629, 3.059326, 42.007743], [1.083501, 1.67768, 28.595486], [1.083502, 1.67768, 36.573311], [1.083502, 1.67768, 44.551136], [3.845502, 1.080332, 27.497613], [3.845501, 1.080332, 35.475438], [3.845501, 1.080332, 43.453263], [1.677563, 4.43968, 28.595486], [1.677563, 4.43968, 36.573311], [1.677563, 4.43968, 44.551136], [4.439564, 3.842332, 27.497613], [4.439564, 3.842332, 35.475438], [4.439563, 3.842332, 43.453263], [4.81363, 5.222686, 22.063181], [4.81363, 5.222686, 30.041006], [4.81363, 5.222686, 38.018831], [4.81363, 5.222686, 45.996656], [3.471435, 2.460686, 30.041006], [3.471435, 2.460686, 38.018831], [3.471435, 2.460686, 45.996656], [5.523533, 5.522006, 24.057637], [5.523533, 5.522006, 32.035462], [5.523533, 5.522006, 40.013287], [2.761532, 2.760006, 24.057637], [2.761532, 2.760006, 32.035462], [2.761532, 2.760006, 40.013287], [2.762, 2.762, -0.0], [5.523532, 5.522006, 28.04655], [5.523532, 5.522006, 36.024375], [5.523532, 5.522006, 44.0022], [2.761532, 2.760006, 28.04655], [2.761532, 2.760006, 36.024375], [2.761532, 2.760006, 44.0022], [2.864541, 5.21364, 26.052093], [2.864541, 5.21364, 34.029918], [2.864541, 5.21364, 42.007743], [5.420524, 2.45164, 26.052093], [5.420524, 2.45164, 34.029918], [5.420524, 2.45164, 42.007743], [2.658523, 0.306372, 22.063181], [2.658523, 0.306372, 30.041006], [2.658523, 0.306372, 38.018831], [2.658523, 0.306372, 45.996656], [0.102542, 3.068372, 30.041006], [0.102542, 3.068372, 38.018831], [0.102542, 3.068372, 45.996656]]}, "structure_after_relaxing_A": {"symbols": ["O", "O", "O", "O", "O", "O", "O", "O", "O", "O", "O", "O", "O", "O", "O", "O", "O", "O", "O", "O", "O", "O", "O", "O", "O", "O", "O", "O", "O", "O", "O", "O", "O", "Sn", "Sn", "Sn", "Ti", "Ti", "Ti", "Ti", "Ti", "Ti", "Ti", "Ti", "Sr", "Sr", "Sr", "Pb", "Pb", "Pb", "Sr", "Sr", "Pb", "Pb", "Pb", "O", "O", "O", "O", "O", "O", "O", "O", "O", "O", "O", "O", "O", "O", "O", "O", "O", "O", "O", "O", "O", "O", "O", "O", "O", "O", "O", "O", "O", "O", "O", "O", "O", "O", "O", "O", "O", "O", "O", "Sc", "Sc", "Sc", "Sc", "Sc", "Sc", "Sc", "Sc", "Sc", "Sc", "Sc", "Sc", "Sc", "Y", "Y", "Y", "Y", "Y", "Y", "Y", "Y", "Y", "Y", "Y", "Y", "Y"], "cell": [[5.524, 0.0, 0.0], [0.0, 5.524, 0.0], [-0.000468, -0.001994, 47.991112]], "positions": [[1.073859, 1.600135, 47.437759], [1.1781, 1.652246, 8.019956], [1.193438, 1.627726, 15.980856], [3.85106, 1.157356, 8.025595], [3.867404, 1.177892, 16.106708], [1.587237, 4.394082, 47.459893], [1.672601, 4.365194, 8.020355], [1.653488, 4.345311, 15.963871], [4.34556, 3.870304, 8.025994], [4.317753, 3.889543, 16.118366], [0.211961, 5.447649, 2.023657], [0.004079, 5.522999, 10.080473], [0.188399, 5.433222, 18.120649], [2.606476, 2.7935, 2.082565], [2.757009, 2.761321, 10.042099], [2.560033, 2.79594, 18.077391], [1.455708, 1.283664, 4.108156], [1.482577, 1.279281, 12.036999], [1.270949, 1.433406, 20.3194], [4.153079, 1.31449, 3.949495], [4.208825, 1.447238, 12.031621], [3.971626, 1.192718, 19.848248], [1.40442, 4.110905, 4.126233], [1.314665, 4.074587, 12.037304], [1.618604, 4.335374, 20.382995], [4.16351, 4.111546, 3.932999], [4.040914, 4.242544, 12.031925], [4.275161, 3.99223, 19.860479], [5.452683, 5.46227, 5.968307], [5.519411, 5.522826, 13.988452], [2.869572, 2.753491, 6.026441], [2.766482, 2.760504, 14.026826], [3.135503, 2.551966, 21.936697], [-0.082743, 0.013431, -0.056117], [5.52383, 5.523275, 8.022975], [5.522415, 5.523495, 16.061611], [2.76183, 2.761275, 8.022975], [2.729148, 2.760753, 16.043337], [5.511142, 5.564261, 4.017851], [5.523745, 5.522912, 12.034462], [5.418355, 5.619046, 20.118701], [2.688006, 2.775283, 4.010075], [2.761745, 2.760912, 12.034462], [2.801602, 2.8788, 20.081092], [2.745912, 5.495412, 2.177574], [2.761814, 5.52274, 10.090434], [2.727831, 5.504072, 18.072325], [-0.059776, 2.839802, 2.119247], [0.001767, 2.760886, 10.077433], [0.00965, 2.803585, 18.055701], [2.748842, 0.010384, 5.98033], [2.761677, 5.523084, 13.978491], [5.418551, 2.814921, 5.990571], [5.521724, 2.760938, 13.991492], [5.59903, 2.887131, 22.05479], [1.242858, 1.573796, 23.574152], [1.083502, 1.67768, 31.486525], [1.082186, 1.67612, 39.453524], [3.983716, 1.131894, 24.557765], [3.845501, 1.080332, 32.584399], [3.84376, 1.083808, 40.544921], [3.681207, 0.921577, 0.17016], [1.877024, 4.531223, 23.581567], [1.677563, 4.43968, 31.486525], [1.672369, 4.438802, 39.453914], [4.486253, 3.860618, 24.618536], [4.439564, 3.842332, 32.584399], [4.42935, 3.848955, 40.554321], [4.5469, 3.723839, 0.145498], [0.751853, 0.276383, 26.061343], [0.709436, 0.297326, 34.029918], [0.716244, 0.303333, 41.98122], [2.07888, 3.062787, 26.037602], [2.051629, 3.059326, 34.029918], [2.030626, 3.06562, 41.982616], [1.097618, 1.672175, 28.584211], [1.083502, 1.67768, 36.573311], [1.062574, 1.675347, 44.532948], [3.873413, 1.08915, 27.454743], [3.845501, 1.080332, 35.475438], [3.846642, 1.087853, 43.41757], [1.672537, 4.418941, 28.619926], [1.677563, 4.43968, 36.573311], [1.667897, 4.439349, 44.535621], [4.450433, 3.844355, 27.486393], [4.439564, 3.842332, 35.475438], [4.425522, 3.845247, 43.439856], [4.972162, 5.51417, 21.984323], [4.814224, 5.222143, 30.037393], [4.81363, 5.222686, 38.018831], [4.83987, 5.26176, 45.92763], [3.478725, 2.455176, 30.034432], [3.471435, 2.460686, 38.018831], [3.399881, 2.484406, 45.931062], [5.630599, 5.47264, 24.079057], [5.523533, 5.522006, 32.035462], [5.521877, 5.524156, 39.998595], [2.785495, 2.765272, 24.079876], [2.761532, 2.760006, 32.035462], [2.753904, 2.76112, 40.001577], [2.796808, 2.760451, -0.037757], [5.539469, 5.512401, 28.04291], [5.523532, 5.522006, 36.024375], [5.53874, 5.520378, 43.946951], [2.77732, 2.766115, 28.037841], [2.761532, 2.760006, 36.024375], [2.727566, 2.757563, 43.965655], [2.919814, 5.230347, 25.973109], [2.864541, 5.21364, 34.029918], [2.868839, 5.212619, 41.986893], [5.44118, 2.430474, 26.060345], [5.420524, 2.45164, 34.029918], [5.400784, 2.452105, 41.992737], [2.679124, 0.303815, 21.982234], [2.659756, 0.303219, 30.041064], [2.658523, 0.306372, 38.018831], [2.651164, 0.313375, 45.994014], [0.113468, 3.066591, 30.03373], [0.102542, 3.068372, 38.018831], [0.045005, 3.061409, 45.976034]]}}, "run_times": ["r²SCAN relaxation of a strained layer in the DFT code, 4 runs (20 atoms): 95 to 106 s each on 16 vCPUs (Intel Xeon).", "r²SCAN bands and permittivity of a strained layer in the DFT code, 2 runs (20 atoms): 51 to 262 s each on 16 vCPUs (AMD EPYC, Intel Xeon).", "r²SCAN, HSE06, dielectric-dependent hybrid and spin–orbit levels of a strained layer in the DFT code, 2 runs (20 atoms): 94 to 186 s each on 16 vCPUs (AMD EPYC).", "r²SCAN relaxation of the superlattice (120 atoms): 722 s on 16 vCPUs (Intel Xeon)."]}